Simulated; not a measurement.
{"property": "binding energies and charge levels of a defect pair", "host": "bixbyite Y₂O₃", "formula": "Y2O3", "space_group": "Ia-3", "defect": "Al on a site of Y next to Si on a site of Y", "symbol": "Al_Y–Si_Y", "method": "The defects' values and the gaps are calculated by DFT, and not measured. The main ones are the hybrid HSE06's, with PBE0's and r²SCAN's beside them where those were obtained. The program is the DFT code, a plane-wave PAW code, at 420 eV, with one mean-value k-point in each supercell. In every functional the cell is held at r²SCAN's lattice, and the host's sites and the distances between them are r²SCAN's. At each charge r²SCAN relaxed many starts in the small cell (sites, bonds made or broken, spins and random moves), and the best of those in the main cell. HSE06 then relaxed the best few at the charges that might be stable, with further starts where a carrier might settle on one atom. PBE0, whose gap is wider, relaxed HSE06's lowest states again. Charged cells have Kumagai and Oba's correction (Phys. Rev. B 89, 195205), by our own code, with the static permittivity. Band edges are the perfect crystal's in the same functional, a hybrid's from a coarse mesh plus r²SCAN's change to a fine one, and they aren't shifted to the measured gap. As a check of the size, r²SCAN's lowest structures were relaxed again in the large cell. There is no spin–orbit coupling, dispersion term or vibrational energy. Each run's spin is collinear and fixed. Open shells with no net spin were tried only on dangling bonds in a covalent crystal, or where some moments had turned over by themselves. Holes on separate anions were mostly tried only with parallel spins, so their net spin is undecided.", "known_error": "Against 60 measured levels of pairs, most of them in Si and none a deep one in an oxide, this method's HSE06 missed by 0.09 eV on average and by at most 0.42, so close levels or spins may be in the wrong order, and 14 of the 60 came out metastable or at or beyond a band's edge. Against 18 measured binding energies HSE06 missed by 0.21 eV on average and by at most 0.74, nearly always binding too strongly. Other functionals' values weren't checked against measurements. Levels in wide-gap oxides and nitrides are probably less sure, since they move with the share of exact exchange. The large cell moved about 95% of r²SCAN's levels and bindings by 0.09 eV or less, though it tends to move a layered host's further. Searching 61 defects again, with three times the random moves, found a lower state in HSE06 for 5 of them, by 0.2 to 0.5 eV, and at 7 of 183 stable charges.", "definitions": "The two parts are nearest neighbours of their kinds of site, and an interstitial lies beside its partner or on an atom beside it. A binding energy is the separate parts' energy less the pair's, so it's positive where they attract. At a fixed charge the parts share it in the cheapest way that their counted states allow, which may leave a hole (h⁺) or an electron (e⁻) to the crystal. At a given Fermi level each has its own stable charge, and electrons come and go at that level. A neutral defect is the lowest of its neutral state and its charged ones with their carriers given to the crystal, at the band's edge or self-trapped. Each charge has the lowest sites, shape and spin that were found for it, so a level may join states on unlike sites. Levels are thermodynamic. Stable charges, structures and unlabelled values are HSE06's. A level at or just beyond an edge is of a localised state, and may lie inside the real gap, above all where HSE06's is too narrow. Another functional's values are for the same charges, from its own valence band, and may lie outside its own gap. They're left out where no such state was obtained in it, or its lowest isn't counted. A state isn't counted if a carrier has over 30% of its weight spread on the far half of the atoms, so shallow, hydrogen-like levels are missing, and such a donor or acceptor shows as charged across the gap. Nor is one in which the host breaks down at an extreme charge, by joining its anions with more holes than the parts bring or by further atoms leaving their sites, though most that have a milder charge's shape do count, as do most pairs with v_O at +2. Such states weren't searched in full. A state's energy is its cell's less the perfect cell's, with its electrons exchanged at the valence band's top and no reservoir for its atoms. Its nearest atoms are in Å from its middle. An atom's moment is the spin in its share of the cell, which can be a neighbour's dangling bond's. A small v is a vacancy.", "notes_with_values_in_HSE06_unless_they_name_another_method": ["Some of these results are doubtful; see the notes after them."], "band_gap_eV": {"HSE06": 5.66, "PBE0": 6.38, "r2SCAN": 4.68}, "binding_energies": {"at_fixed_charge": [{"reaction": "Al_Y(+1) + Si_Y(+2) → Al_Y–Si_Y(+3)", "doubt": "Undecided, since in HSE06 it would move by +0.8 eV with the rearranged states that aren't counted.", "binding_eV": {"HSE06": 0.68, "PBE0": 0.69, "r2SCAN": 0.64, "r2SCAN_in_the_large_cell": 0.64}}, {"reaction": "Al_Y(+1) + Si_Y(+1) → Al_Y–Si_Y(+2)", "binding_eV": {"HSE06": 0.83, "PBE0": 0.83, "r2SCAN": 0.77, "r2SCAN_in_the_large_cell": 0.77}}, {"reaction": "Al_Y(0) + Si_Y(+1) → Al_Y–Si_Y(+1)", "binding_eV": {"HSE06": 0.69, "PBE0": 0.7, "r2SCAN": 0.68, "r2SCAN_in_the_large_cell": 0.7}}, {"reaction": "Al_Y(0) + Si_Y(-1) → Al_Y–Si_Y(-1)", "binding_eV": {"HSE06": 0.46, "PBE0": 0.46, "r2SCAN": 0.42, "r2SCAN_in_the_large_cell": 0.41}}, {"reaction": "Al_Y(-1) + Si_Y(-1) → Al_Y–Si_Y(-2)", "binding_eV": {"HSE06": 0.36, "PBE0": 0.36, "r2SCAN": 0.33, "r2SCAN_in_the_large_cell": 0.3}}], "by_fermi_level_in_HSE06": [{"fermi_level": "the host's own trapped hole's", "reaction": "Al_Y(+2) + Si_Y(+2) + e⁻ → Al_Y–Si_Y(+3)", "doubt": "Undecided, since in HSE06 it would move by +0.4 eV with the rearranged states that aren't counted.", "binding_eV": {"HSE06": 0.19}}, {"fermi_level": "mid-gap", "reaction": "Al_Y(0) + Si_Y(+1) → Al_Y–Si_Y(+1)", "binding_eV": {"HSE06": 0.69}}, {"fermi_level": "the conduction band's bottom", "reaction": "Al_Y(-1) + Si_Y(-2) → Al_Y–Si_Y(-2) + e⁻", "binding_eV": {"HSE06": 0.17}}], "between_neutral_defects_in_HSE06": {"binding_eV": {"HSE06": 0.71}, "with_their_carriers_in_the_crystal": []}}, "stable_charges_in_HSE06": [3, 2, 1, -1, -2], "charge_transition_levels": [{"transition": "(+3/+2)", "above_valence_band_eV": {"HSE06": 0.54, "PBE0": 0.92, "r2SCAN": -0.1, "r2SCAN_in_the_large_cell": -0.11}, "below_conduction_band_in_HSE06_eV": 5.12}, {"transition": "(+2/+1)", "above_valence_band_eV": {"HSE06": 1.0, "PBE0": 1.39, "r2SCAN": 0.32, "r2SCAN_in_the_large_cell": 0.29}, "below_conduction_band_in_HSE06_eV": 4.65}, {"transition": "(+1/-1)", "above_valence_band_eV": {"HSE06": 4.77, "PBE0": 5.16, "r2SCAN": 4.06, "r2SCAN_in_the_large_cell": 4.09}, "below_conduction_band_in_HSE06_eV": 0.89}, {"transition": "(-1/-2)", "above_valence_band_eV": {"HSE06": 5.41, "PBE0": 5.8, "r2SCAN": 4.6, "r2SCAN_in_the_large_cell": 4.63}, "below_conduction_band_in_HSE06_eV": 0.24}], "levels_of_metastable_charges_between": [{"transition": "(+1/0)", "above_valence_band_eV": {"HSE06": 4.94, "r2SCAN": 4.14}, "below_conduction_band_in_HSE06_eV": 0.72}, {"transition": "(0/-1)", "above_valence_band_eV": {"HSE06": 4.61, "r2SCAN": 3.98}, "below_conduction_band_in_HSE06_eV": 1.05}], "parts_alone": {"Al_Y": {"stable_charges_in_HSE06": [2, 1, 0, -1], "charge_transition_levels": [{"transition": "(+2/+1)", "above_valence_band_eV": {"HSE06": 0.62, "PBE0": 1.0, "r2SCAN": -0.03, "r2SCAN_in_the_large_cell": -0.04}, "below_conduction_band_in_HSE06_eV": 5.04}, {"transition": "(+1/0)", "above_valence_band_eV": {"HSE06": 0.87, "PBE0": 1.25, "r2SCAN": 0.23, "r2SCAN_in_the_large_cell": 0.23}, "below_conduction_band_in_HSE06_eV": 4.79}, {"transition": "(0/-1)", "above_valence_band_eV": {"HSE06": 5.31, "PBE0": 5.7, "r2SCAN": 4.52, "r2SCAN_in_the_large_cell": 4.51}, "below_conduction_band_in_HSE06_eV": 0.35}]}, "Si_Y": {"stable_charges_in_HSE06": [2, 1, -1, -2], "charge_transition_levels": [{"transition": "(+2/+1)", "above_valence_band_eV": {"HSE06": 0.69, "PBE0": 1.07, "r2SCAN": 0.03, "r2SCAN_in_the_large_cell": 0.02}, "below_conduction_band_in_HSE06_eV": 4.97}, {"transition": "(+1/-1)", "above_valence_band_eV": {"HSE06": 4.66, "PBE0": 5.05, "r2SCAN": 3.93, "r2SCAN_in_the_large_cell": 3.94}, "below_conduction_band_in_HSE06_eV": 1.0}, {"transition": "(-1/-2)", "above_valence_band_eV": {"HSE06": 5.47, "PBE0": 5.86, "r2SCAN": 4.7, "r2SCAN_in_the_large_cell": 4.7}, "below_conduction_band_in_HSE06_eV": 0.19}], "levels_of_metastable_charges_between": [{"transition": "(+1/0)", "above_valence_band_eV": {"HSE06": 4.95, "PBE0": 5.34, "r2SCAN": 4.15, "r2SCAN_in_the_large_cell": 4.16}, "below_conduction_band_in_HSE06_eV": 0.71}, {"transition": "(0/-1)", "above_valence_band_eV": {"HSE06": 4.36, "PBE0": 4.76, "r2SCAN": 3.7, "r2SCAN_in_the_large_cell": 3.73}, "below_conduction_band_in_HSE06_eV": 1.3}]}}, "states": [{"method": "HSE06", "charge": 3, "stable_for_fermi_levels_eV": [0.0, 0.54], "net_spin_μB": 2, "structure": "One Al lies 0.40 Å from a 6-fold site of Y, with 5 O at 1.85 to 1.98 Å. One Si lies 0.39 Å from a 6-fold site of Y, with 4 O at 1.65 to 1.68 Å. Those two atoms are 4.21 Å apart. Of the host's other atoms, these have drawn apart: Y–O from 2.25 to 2.94 Å. Its largest moments, in μB, are 0.84 on O, 0.83 on O and 0.13 on O.", "energy_eV": {"HSE06": 6529.612}, "of_which_Kumagai_Oba_correction_eV": 0.39, "nearest_atoms": ["Al -0.13 -1.49 1.48", "Si 0.13 1.49 -1.48", "O -1.04 0.71 -0.62", "O 1.15 0.51 -2.38", "O -0.73 2.54 -2.46", "O 1.12 2.44 -0.51", "O 1.36 -2.20 2.31", "O -0.82 -0.03 2.45", "O -0.82 -2.34 -0.09", "O -1.29 -2.67 2.49", "O 1.34 -0.56 0.55", "O -1.28 -0.38 -3.24", "Y 0.21 -3.53 3.92"], "next_state_found": {"method": "HSE06", "higher_by_eV": {"HSE06": 0.2}, "net_spin_μB": 2, "structure": "One Al lies 0.44 Å from a 6-fold site of Y, with 4 O at 1.80 to 1.90 Å. One Si lies 0.35 Å from a 6-fold site of Y, with 4 O at 1.65 to 1.68 Å. Those two atoms are 3.94 Å apart. Its largest moments, in μB, are 0.86 on O and 0.83 on O."}}, {"method": "HSE06", "charge": 2, "stable_for_fermi_levels_eV": [0.54, 1.0], "net_spin_μB": 1, "structure": "One Si lies 0.40 Å from a 6-fold site of Y, with 4 O at 1.65 to 1.69 Å. One Al lies 0.40 Å from a 6-fold site of Y, with 5 O at 1.85 to 1.97 Å. Those two atoms are 4.20 Å apart. Its largest moments, in μB, are 0.84 on O and 0.12 on O.", "energy_eV": {"HSE06": 6530.155}, "of_which_Kumagai_Oba_correction_eV": 0.042, "nearest_atoms": ["Si 1.50 -1.47 -0.15", "Al -1.50 1.47 0.15", "O 0.76 -0.53 1.00", "O 2.55 -2.45 0.71", "O 0.54 -2.31 -1.24", "O 2.49 -0.51 -1.13", "O -2.22 2.30 -1.34", "O -0.04 2.46 0.84", "O -2.35 -0.10 0.82", "O -2.68 2.48 1.32", "O -0.55 0.55 -1.32", "O -0.36 -3.23 1.35"], "next_state_found": {"method": "HSE06", "higher_by_eV": {"HSE06": 0.11}, "net_spin_μB": 1, "structure": "One Al lies 0.49 Å from a 6-fold site of Y, with 5 O at 1.83 to 2.02 Å. One Si lies 0.43 Å from a 6-fold site of Y, with 4 O at 1.65 to 1.69 Å. Those two atoms are 4.26 Å apart. Its largest moments, in μB, are 0.58 on O and 0.40 on O."}}, {"method": "HSE06", "charge": 1, "stable_for_fermi_levels_eV": [1.0, 4.77], "net_spin_μB": 0, "structure": "One Al lies 0.43 Å from a 6-fold site of Y, with 5 O at 1.84 to 2.08 Å. One Si lies 0.43 Å from a 6-fold site of Y, with 4 O at 1.65 to 1.69 Å. Those two atoms are 4.18 Å apart.", "energy_eV": {"HSE06": 6531.16}, "of_which_Kumagai_Oba_correction_eV": -0.087, "nearest_atoms": ["Al -1.52 -0.17 1.43", "Si 1.52 0.17 -1.43", "O 0.84 1.32 -0.45", "O 0.61 -0.87 -2.40", "O 2.57 0.98 -2.46", "O 2.48 -0.79 -0.43", "O -2.73 -1.27 2.28", "O -0.65 -1.34 0.28", "O -2.40 0.90 0.01", "O -2.07 1.34 2.60", "O -0.01 -0.78 2.73", "O -0.37 1.87 -2.96"], "next_state_found": {"method": "HSE06", "higher_by_eV": {"HSE06": 0.03}, "net_spin_μB": 0, "structure": "One Al lies 0.63 Å from a 6-fold site of Y, with 4 O at 1.80 to 1.85 Å. One Si lies 0.43 Å from a 6-fold site of Y, with 4 O at 1.65 to 1.69 Å. Those two atoms are 4.26 Å apart."}}, {"method": "HSE06", "charge": 0, "stable_for_fermi_levels_eV": null, "net_spin_μB": 1, "structure": "One Si lies 0.46 Å from a 6-fold site of Y, with 4 O at 1.66 to 1.69 Å. One Al lies 0.44 Å from a 6-fold site of Y, with 5 O at 1.84 to 2.08 Å. Those two atoms are 4.18 Å apart. Its largest moments, in μB, are 0.24 on Y and 0.22 on Y.", "energy_eV": {"HSE06": 6536.096}, "of_which_Kumagai_Oba_correction_eV": 0}, {"method": "HSE06", "charge": -1, "stable_for_fermi_levels_eV": [4.77, 5.41], "net_spin_μB": 0, "structure": "One Si lies 0.58 Å from a 6-fold site of Y, with 3 O at 1.73 to 1.81 Å. One Al lies 0.40 Å from a 6-fold site of Y, with 4 O at 1.79 to 1.89 Å. Those two atoms are 3.94 Å apart.", "energy_eV": {"HSE06": 6540.701}, "of_which_Kumagai_Oba_correction_eV": 0.298, "nearest_atoms": ["Si -1.24 0.26 -1.51", "Al 1.24 -0.26 1.51", "O -0.72 1.36 -0.28", "O 0.65 -1.60 0.49", "O -2.69 1.08 -2.18", "O -0.11 0.94 -2.75", "O 2.40 -1.11 2.62", "O 2.31 0.79 0.42", "O 0.26 0.92 2.61", "O -0.60 -1.93 3.00", "Y 1.18 2.14 -1.20", "Y -1.45 2.53 -3.58", "O -2.89 -2.08 -2.86"], "next_state_found": {"method": "HSE06", "higher_by_eV": {"HSE06": 0.05}, "net_spin_μB": 0, "structure": "One Si lies between the sites, with 3 O at 1.67 to 1.70 Å and 3 Y at 2.86 to 2.99 Å. One Al lies 0.35 Å from a 6-fold site of Y, with 4 O at 1.79 to 1.89 Å. A 6-fold site of Y is empty, 1.38 Å from the Si and 3.55 Å from the Al. Those two atoms are 4.02 Å apart."}}, {"method": "HSE06", "charge": -2, "stable_for_fermi_levels_eV": [5.41, 5.66], "net_spin_μB": 1, "structure": "One Si lies between the sites, with 2 O at 1.71 to 1.72 Å. One Al lies 0.34 Å from a 6-fold site of Y, with 4 O at 1.80 to 1.92 Å. A 6-fold site of Y is empty, 1.10 Å from the Si and 3.42 Å from the Al. Those two atoms are 3.95 Å apart. Its largest moments, in μB, are 0.54 on Si.", "energy_eV": {"HSE06": 6546.114}, "of_which_Kumagai_Oba_correction_eV": 0.822, "nearest_atoms": ["Si -0.54 1.42 0.38", "Al 1.45 -1.94 -0.24", "O -2.03 2.17 0.74", "O 0.07 2.09 -1.09", "O 1.41 -0.86 1.21", "O 0.60 -1.09 -1.59", "O 0.38 -3.19 0.66", "O 2.60 -3.08 -1.26", "O -2.77 -0.49 -1.66", "O -2.34 -0.93 1.54", "O 3.37 -0.29 -1.28", "O 3.31 -3.10 1.60", "Y -1.18 3.52 2.51", "Y 1.71 3.51 -0.04", "Y -0.47 -1.75 2.31"], "next_state_found": {"method": "HSE06", "higher_by_eV": {"HSE06": 0.05}, "net_spin_μB": 1, "structure": "One Al lies 0.39 Å from a 6-fold site of Y, with 4 O at 1.81 to 1.83 Å. One Si lies 0.88 Å from a 6-fold site of Y, with 3 O at 1.71 to 1.78 Å. Those two atoms are 3.07 Å apart. Its largest moments, in μB, are 0.18 on Y."}}, {"method": "HSE06", "charge": -3, "stable_for_fermi_levels_eV": null, "net_spin_μB": 0, "structure": "One Si lies between the sites, with 2 O at 1.82 to 1.85 Å. One Al lies 0.46 Å from a 6-fold site of Y, with 4 O at 1.79 to 1.84 Å. A 6-fold site of Y is empty, 1.24 Å from the Si and 4.25 Å from the Al. Those two atoms are 3.10 Å apart.", "energy_eV": {"HSE06": 6551.937}, "of_which_Kumagai_Oba_correction_eV": 1.523}, {"method": "HSE06", "charge": -4, "stable_for_fermi_levels_eV": null, "net_spin_μB": 1, "structure": "One Al lies 0.30 Å from a 6-fold site of Y, with 4 O at 1.76 to 1.87 Å. One Si lies between the sites, with 1 O at 1.78 Å and 2 Y at 2.91 to 2.97 Å. A 6-fold site of Y is empty, 4.12 Å from the Al and 1.28 Å from the Si. Those two atoms are 4.56 Å apart. Its largest moments, in μB, are 0.62 on Si.", "energy_eV": {"HSE06": 6557.723}, "of_which_Kumagai_Oba_correction_eV": 2.453}, {"method": "HSE06", "charge": -5, "stable_for_fermi_levels_eV": null, "net_spin_μB": 0, "structure": "One Al lies 0.31 Å from a 6-fold site of Y, with 4 O at 1.75 to 1.86 Å. One Si lies between the sites, with 1 O at 1.88 Å and 2 Y at 2.93 to 2.97 Å. A 6-fold site of Y is empty, 4.15 Å from the Al and 1.17 Å from the Si. Those two atoms are 4.59 Å apart.", "energy_eV": {"HSE06": 6563.474}, "of_which_Kumagai_Oba_correction_eV": 3.604}, {"method": "HSE06", "charge": -6, "stable_for_fermi_levels_eV": null, "net_spin_μB": 1, "structure": "One Al lies 0.32 Å from a 6-fold site of Y, with 4 O at 1.75 to 1.85 Å. One Si lies between the sites, with 1 O at 1.88 Å and 2 Y at 2.92 to 2.97 Å. A 6-fold site of Y is empty, 4.12 Å from the Al and 1.17 Å from the Si. Those two atoms are 4.57 Å apart. No atom near it has a moment of 0.1 μB.", "energy_eV": {"HSE06": 6569.678}, "of_which_Kumagai_Oba_correction_eV": 4.829}, {"method": "HSE06", "charge": -7, "stable_for_fermi_levels_eV": null, "net_spin_μB": 0, "structure": "One Al lies 0.32 Å from a 6-fold site of Y, with 4 O at 1.75 to 1.86 Å. One Si lies between the sites, with 1 O at 1.88 Å and 2 Y at 2.92 to 2.97 Å. A 6-fold site of Y is empty, 4.11 Å from the Al and 1.17 Å from the Si. Those two atoms are 4.56 Å apart.", "energy_eV": {"HSE06": 6576.197}, "of_which_Kumagai_Oba_correction_eV": 6.133}], "search": {"charges_tried": [-7, -6, -5, -4, -3, -2, -1, 0, 1, 2, 3], "r2SCAN_relaxations_in_the_small_cell": 760, "r2SCAN_relaxations_in_the_main_cell": 81, "HSE06_relaxations": 53}, "host_crystal": {"lattice": "relaxed in r²SCAN", "primitive_cell_Å": ["5.3046 5.3046 5.3046", "5.3046 -5.3046 -5.3046", "-5.3046 5.3046 -5.3046"], "atoms_Å": ["Y 0.0000 0.0000 0.0000", "Y 0.0000 5.3046 0.0000", "Y 0.0000 0.0000 -5.3046", "Y 5.3046 0.0000 0.0000", "Y -2.3069 5.3046 -2.6523", "Y 7.6115 0.0000 -2.6523", "Y 2.3069 0.0000 -2.6523", "Y 2.9977 5.3046 -2.6523", "Y 2.6523 2.9977 0.0000", "Y 2.6523 2.3069 -5.3046", "Y 7.9569 2.3069 0.0000", "Y -2.6523 2.9977 -5.3046", "Y 0.0000 2.6523 -7.6115", "Y 5.3046 2.6523 2.3069", "Y 5.3046 2.6523 -2.9977", "Y 0.0000 2.6523 -2.3069", "O 1.0434 1.4936 -3.9266", "O 4.2612 3.8110 -1.3780", "O -1.0434 3.8110 -3.9266", "O 6.3480 1.4936 -1.3780", "O 1.0434 9.1156 -1.3780", "O 4.2612 -3.8110 -3.9266", "O -1.0434 6.7981 -1.3780", "O 6.3480 -1.4936 -3.9266", "O 1.3780 6.3480 -3.8110", "O 3.9266 -1.0434 -1.4936", "O 1.3780 4.2612 -1.4936", "O 3.9266 1.0434 -3.8110", "O 3.9266 6.3480 3.8110", "O 1.3780 -1.0434 -9.1156", "O 3.9266 4.2612 1.4936", "O 1.3780 1.0434 -6.7981", "O 1.4936 6.6826 1.0434", "O 3.8110 -1.3780 -6.3480", "O 3.8110 6.6826 -1.0434", "O 1.4936 -1.3780 -4.2612", "O 3.8110 3.9266 -4.2612", "O 1.4936 1.3780 -1.0434", "O 1.4936 3.9266 -6.3480", "O 3.8110 1.3780 1.0434"], "static_permittivity_in_r2SCAN_xx_yy_zz": [12.8, 12.8, 12.8], "supercells": {"small": {"atoms": 80, "nearest_image_Å": 10.6}, "main": {"atoms": 160, "nearest_image_Å": 15, "matrix": [[-1, 1, 0], [0, -1, 1], [1, 2, 1]], "k_point": [-0.02, -0.23, -0.25]}, "large": {"atoms": 320, "nearest_image_Å": 18.4}}}, "notes_on_the_results": {"notes_with_values_in_HSE06_unless_they_name_another_method": ["Al_Y–Si_Y(-2) has more electrons than such parts usually hold, near the conduction band, so some may be the host's own.", "Al_Y–Si_Y(+3) has a state in which atoms of the host have joined or left their sites to take the further holes, which isn't counted. It would lie under the less positive charges for a Fermi level below 1.19 eV. The state that is given lies 0.84 eV above it.", "As the cell gives it, Al_Y would also take the charge -2 within 0.3 eV of the conduction band. That isn't counted, as those electrons may be the host's own, and so may those of any level as near to that band.", "Si_Y(-2) has more electrons than such parts usually hold, near the conduction band, so some may be the host's own.", "Si_Y(-5) has a state in which atoms of the host have left their sites, which isn't counted, whether the host or a guest holds the further electrons. It would lie under the more positive charges for a Fermi level above 5.64 eV.", "Si_Y(-3) has a state in which atoms of the host have left their sites, which isn't counted, whether the host or a guest holds the further electrons. It would lie under the more positive charges for a Fermi level above 5.55 eV.", "Si_Y(+3) has a state in which atoms of the host have joined or left their sites to take the further holes, which isn't counted. It would lie under the less positive charges for a Fermi level below 0.52 eV.", "In HSE06 the host traps a hole by itself, 0.13 eV from the band's edge, so a further one that a defect holds no more than 0.05 eV deeper isn't counted."]}, "run_times": ["search of many r²SCAN relaxations, four at a time, in the small cell, 14 runs (80 atoms): 1,032 to 3,016 s each on 16 vCPUs (AMD EPYC).", "r²SCAN relaxation, in the main cell, 82 runs: 56 to 557 s each on 8 vCPUs (AMD EPYC, Intel Xeon).", "HSE06 band edges, in the primitive cell (40 atoms): 18 s on 32 vCPUs (AMD EPYC).", "r²SCAN band edges, in the primitive cell, 2 runs (40 atoms): 7 to 10 s each on 32 vCPUs (AMD EPYC).", "HSE06 relaxation, in the main cell, 54 runs: 6 to 37 s each on one H100.", "r²SCAN relaxation, in the large cell, 8 runs: 5 to 13 s each on one H100.", "PBE0 relaxation, in the main cell, 8 runs: 6 to 12 s each on one H100.", "PBE0 band edges, in the primitive cell (40 atoms): 13 s on 32 vCPUs (AMD EPYC)."]}